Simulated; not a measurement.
{"material": "amorphous Hf₀.₇Si₀.₃O₂ on monolayer MoSe₂", "family": "amorphous insulators on monolayer channels", "design": {"channel": "MoSe2", "host": "Hf", "guest": "Si", "share": 0.3, "nitrogen": 0}, "what": "one periodic stack of amorphous Hf₀.₇Si₀.₃O₂ and monolayer MoSe₂, with two interfaces", "formula": "Hf28Mo12H8O84Se24Si12", "method": "A stack is periodic, with one perfect trigonal prismatic sheet of 12 formula units between the two faces of a film of the insulator. The film was melted and quenched alone by the learned potential PET-MAD, with every mass set to 25 u, and four hydrogens on each face, which extra anions balance (two H₂O in an oxide). Restraints kept it within 21 Å, the anions apart, and each hydrogen on an anion near its face. That potential, with D3's dispersion, laid the sheet on the film and set the stack's height. Then r²SCAN+rVV10 relaxed its atoms for up to about eight steps at Γ, and r²SCAN at one other k-point lined up the sheet and the film's middle by the potentials at their atoms. The insulator's edges are medians over 6 cells of the glass alone, which PET-MAD quenched and r²SCAN relaxed. They are from PBE0 with 1/ε∞ of exact exchange, in one snapshot of PET-MAD's zero-point and 300 K vibrations. The sheet is cut from the 2H crystal, as r²SCAN+rVV10 relaxes that. Its edges are the free sheet's in HSE06, each moved as spin–orbit coupling moves r²SCAN's. The code is our DFT code, but for the crystal, the spin–orbit shifts and the glass's ε∞, which are VASP's.", "check_against_measurements": {"summary": "This method failed its check, against 20 barriers for holes by photoemission on MoS₂ and WS₂ of one or more layers. A change of insulator was 1.31 eV off (root mean square), where 0.5 was allowed and predicting no change gives 1.28. The values were 1.0 eV off, and the worst, one each of TiO₂ and ZnO, 2.5 eV. Three changes of channel on silica were 0.95 eV off, against 0.57. Six conduction edges by internal photoemission were from 0.4 eV too low to 1.4 eV too high. These figures are from before hydrogen was tethered to the anions in the melt. The channel's gap, which the barrier for electrons subtracts, is unchecked, as are the density, the permittivity and the bonds.", "properties": {}}, "caveats": ["The barriers rest on the dipoles of the film's faces, which the potential and the assumed amount of hydrogen set, and the standard errors leave that out. The potential feels no long-range field, and nothing keeps a film unpolarised. So a stack's barriers are for the film's middle, between faces whose own can differ by 2 eV. An insulator that is grown on a sheet may meet it quite differently, and its screening of the sheet's gap isn't included.", "A stack has a gap if r²SCAN gives it over 0.3 eV at its one k-point. The others are averaged in, and the mean is unsound if they are the majority.", "By our own rule, a cell is partly crystallised if its cations' strongest Bragg peak is over half a perfect crystal's. Glassy ones have 0.15 to 0.4 of it, and some lie between.", "The hybrid's gaps of these glasses can miss those of real films by about 2 eV either way. Silica's is 9.9 eV against a measured 8.9 (Afanas'ev and Stesmans, 2000).", "The quick quench leaves defects in some films, such as molecules of water, or silicon with under four anions."], "this_stack": {"electron_barrier_ev": 1.826, "hole_barrier_ev": 3.275, "r2scan_gap_at_one_k_point_ev": 1.995}, "mean_of_all_stacks": {"electron_barrier_ev": 1.999, "hole_barrier_ev": 3.102, "percent_with_a_gap": 100.0}, "partly_crystallised": false, "strongest_bragg_peak_of_the_cations": 0.215, "closest_pair_across_without_hydrogen": {"atoms": "Se–O", "angstrom": 2.98}, "hydrogens_on_no_anion": 0, "oxygens_with_two_or_more_hydrogens": 2, "silicons_with_under_four_anions": 0, "quench_ps": 13.8, "structure_from_learned_potential": {"lattice_angstrom": [[11.46, 0.0, 0.0], [-5.73, 9.924, 0.0], [0.0, 0.0, 25.253]], "sites_fractional": [["Mo", 0.1573, 0.6982, 0.0636], ["Se", 0.8221, 0.3644, 0.9976], ["Se", 0.8242, 0.3658, 0.1289], ["Mo", 0.3233, 0.0319, 0.0646], ["Se", 0.9905, 0.6981, 0.998], ["Se", 0.9902, 0.6986, 0.1288], ["Mo", 0.1568, 0.199, 0.0642], ["Se", 0.8241, 0.8653, 0.9978], ["Se", 0.8238, 0.8646, 0.1284], ["Mo", 0.3235, 0.5318, 0.0639], ["Se", 0.9908, 0.1982, 0.9978], ["Se", 0.9897, 0.2002, 0.1285], ["Mo", 0.4907, 0.8648, 0.0642], ["Se", 0.1581, 0.5324, 0.9978], ["Se", 0.156, 0.5311, 0.1289], ["Mo", 0.4899, 0.3661, 0.0649], ["Se", 0.1582, 0.0334, 0.9988], ["Se", 0.1561, 0.0315, 0.1295], ["Mo", 0.6569, 0.6981, 0.0635], ["Se", 0.324, 0.3652, 0.9988], ["Se", 0.3224, 0.3655, 0.1301], ["Mo", 0.8243, 0.032, 0.0636], ["Se", 0.4901, 0.6986, 0.9982], ["Se", 0.4907, 0.6981, 0.1294], ["Mo", 0.6569, 0.1992, 0.0639], ["Se", 0.3254, 0.8662, 0.9989], ["Se", 0.3233, 0.8643, 0.1298], ["Mo", 0.8233, 0.5314, 0.0634], ["Se", 0.4886, 0.2001, 0.0001], ["Se", 0.4903, 0.1988, 0.1301], ["Mo", 0.9908, 0.8655, 0.0635], ["Se", 0.6557, 0.5305, 0.9983], ["Se", 0.6584, 0.5332, 0.1295], ["Mo", 0.9901, 0.3657, 0.0628], ["Se", 0.6571, 0.0317, 0.9987], ["Se", 0.6579, 0.0329, 0.1288], ["Hf", 0.3349, 0.958, 0.6731], ["O", 0.3735, 0.7955, 0.542], ["O", 0.1157, 0.3859, 0.8178], ["Si", 0.2703, 0.4571, 0.7977], ["Si", 0.7265, 0.485, 0.8024], ["O", 0.1761, 0.3664, 0.4388], ["Hf", 0.4138, 0.2861, 0.8121], ["Hf", 0.8132, 0.0075, 0.7402], ["O", 0.0271, 0.7883, 0.3631], ["O", 0.9778, 0.2511, 0.3767], ["Si", 0.5063, 0.2887, 0.6784], ["O", 0.3606, 0.4141, 0.833], ["Hf", 0.4502, 0.8153, 0.7856], ["O", 0.2203, 0.0227, 0.7064], ["O", 0.5256, 0.182, 0.4319], ["O", 0.4023, 0.5725, 0.5156], ["Hf", 0.828, 0.0851, 0.4277], ["O", 0.8831, 0.5534, 0.8232], ["O", 0.2935, 0.6001, 0.6126], ["O", 0.379, 0.5229, 0.3607], ["O", 0.1818, 0.4794, 0.3073], ["O", 0.2775, 0.8348, 0.3964], ["O", 0.3568, 0.8636, 0.7343], ["O", 0.2431, 0.2089, 0.4024], ["O", 0.4626, 0.3086, 0.5331], ["O", 0.7622, 0.8561, 0.6832], ["O", 0.6486, 0.8857, 0.779], ["O", 0.9382, 0.5498, 0.6053], ["O", 0.92, 0.5135, 0.4471], ["O", 0.7931, 0.2393, 0.4387], ["O", 0.2251, 0.7405, 0.2979], ["O", 0.5708, 0.1078, 0.7932], ["O", 0.465, 0.8698, 0.6412], ["O", 0.2276, 0.7998, 0.616], ["O", 0.3996, 0.9783, 0.4765], ["Hf", 0.062, 0.6967, 0.4275], ["Si", 0.0558, 0.0426, 0.2775], ["O", 0.6047, 0.3834, 0.8409], ["O", 0.2325, 0.3891, 0.7355], ["Si", 0.0099, 0.635, 0.7806], ["O", 0.3536, 0.059, 0.3635], ["O", 0.9392, 0.6552, 0.7268], ["O", 0.6302, 0.839, 0.5742], ["O", 0.4457, 0.3117, 0.7352], ["Si", 0.8082, 0.723, 0.4979], ["O", 0.01, 0.1768, 0.6992], ["O", 0.4685, 0.7571, 0.4228], ["Si", 0.4768, 0.0553, 0.8453], ["Hf", 0.2607, 0.9059, 0.5347], ["O", 0.1361, 0.5709, 0.4024], ["O", 0.063, 0.4712, 0.5176], ["Si", 0.0126, 0.1839, 0.6309], ["O", 0.6449, 0.3888, 0.6511], ["O", 0.9409, 0.9273, 0.7657], ["O", 0.1403, 0.1933, 0.3019], ["O", 0.2067, 0.1634, 0.7851], ["O", 0.5086, 0.4519, 0.431], ["Hf", 0.7325, 0.7509, 0.6084], ["Hf", 0.122, 0.1693, 0.4688], ["O", 0.8527, 0.1904, 0.7743], ["Hf", 0.2968, 0.6606, 0.3504], ["O", 0.2154, 0.2914, 0.5346], ["Si", 0.5244, 0.528, 0.3716], ["Hf", 0.6363, 0.1587, 0.4929], ["Hf", 0.0294, 0.3555, 0.7457], ["O", 0.7023, 0.6065, 0.7813], ["O", 0.7569, 0.3262, 0.531], ["O", 0.1008, 0.7467, 0.5035], ["Hf", 0.2004, 0.8858, 0.3238], ["O", 0.3749, 0.2727, 0.6465], ["O", 0.5954, 0.0853, 0.5668], ["Hf", 0.5355, 0.4978, 0.5151], ["O", 0.9572, 0.0056, 0.4272], ["O", 0.6687, 0.6628, 0.3653], ["O", 0.8667, 0.0872, 0.6073], ["O", 0.0853, 0.3397, 0.6145], ["Hf", 0.2952, 0.1879, 0.572], ["O", 0.5117, 0.1486, 0.6877], ["Si", 0.3419, 0.7553, 0.6057], ["Hf", 0.0029, 0.3824, 0.4422], ["O", 0.4877, 0.7907, 0.3228], ["Hf", 0.1295, 0.9724, 0.8143], ["Hf", 0.7005, 0.2087, 0.7355], ["O", 0.1816, 0.8951, 0.892], ["O", 0.7006, 0.0611, 0.692], ["O", 0.722, 0.9157, 0.3794], ["O", 0.8703, 0.8097, 0.5511], ["O", 0.98, 0.042, 0.2229], ["O", 0.4151, 0.8944, 0.8503], ["O", 0.8774, 0.3501, 0.695], ["O", 0.0259, 0.9862, 0.8723], ["Hf", 0.1751, 0.3271, 0.3573], ["Hf", 0.8965, 0.5073, 0.5303], ["O", 0.1959, 0.0508, 0.5112], ["Hf", 0.6626, 0.0044, 0.6137], ["O", 0.5641, 0.1327, 0.8973], ["O", 0.1259, 0.1355, 0.6266], ["O", 0.354, 0.6204, 0.794], ["Hf", 0.5265, 0.7809, 0.5008], ["Hf", 0.2176, 0.1984, 0.705], ["O", 0.7915, 0.6563, 0.6601], ["O", 0.6957, 0.9057, 0.2421], ["O", 0.964, 0.1936, 0.4852], ["Hf", 0.207, 0.4594, 0.556], ["O", 0.3323, 0.0415, 0.5958], ["O", 0.5855, 0.5811, 0.5867], ["Si", 0.5616, 0.8639, 0.3764], ["O", 0.3534, 0.0909, 0.836], ["O", 0.7179, 0.3934, 0.7512], ["O", 0.9351, 0.9389, 0.3163], ["O", 0.1022, 0.7878, 0.7995], ["O", 0.7508, 0.5637, 0.5131], ["Hf", 0.8218, 0.7448, 0.731], ["O", 0.0708, 0.5462, 0.759], ["O", 0.6657, 0.9896, 0.4794], ["O", 0.1576, 0.9825, 0.2698], ["O", 0.9013, 0.7528, 0.4462], ["Hf", 0.8392, 0.4999, 0.6699], ["Si", 0.414, 0.9979, 0.411], ["O", 0.508, 0.3979, 0.3364], ["Hf", 0.8554, 0.8317, 0.3787], ["Hf", 0.4331, 0.2606, 0.392], ["O", 0.5457, 0.9966, 0.3856], ["O", 0.6663, 0.7191, 0.483], ["H", 0.1039, 0.47, 0.2891], ["H", 0.6349, 0.8548, 0.2707], ["H", 0.883, 0.9978, 0.2287], ["H", 0.6464, 0.9385, 0.2222], ["H", 0.1017, 0.8267, 0.9098], ["H", 0.2348, 0.8537, 0.8821], ["H", 0.9677, 0.0232, 0.8677], ["H", 0.6162, 0.2293, 0.8933]]}, "structure_after_r2scan": {"lattice_angstrom": [[11.46, 0.0, 0.0], [-5.73, 9.924, 0.0], [0.0, 0.0, 25.253]], "sites_fractional": [["Mo", 0.1631, 0.7324, 0.0653], ["Se", 0.8281, 0.3983, 0.999], ["Se", 0.8293, 0.3992, 0.1308], ["Mo", 0.3295, 0.0658, 0.0652], ["Se", 0.9954, 0.7318, 0.9999], ["Se", 0.9957, 0.7325, 0.1309], ["Mo", 0.1627, 0.2326, 0.0655], ["Se", 0.8294, 0.8993, 0.9991], ["Se", 0.8281, 0.8964, 0.1301], ["Mo", 0.3289, 0.5656, 0.0652], ["Se", 0.996, 0.2319, 0.9993], ["Se", 0.9963, 0.2337, 0.131], ["Mo", 0.4961, 0.8984, 0.0656], ["Se", 0.1628, 0.566, 0.9992], ["Se", 0.1619, 0.5652, 0.131], ["Mo", 0.4955, 0.3997, 0.0658], ["Se", 0.1635, 0.0671, 0.9994], ["Se", 0.1633, 0.0657, 0.1309], ["Mo", 0.6619, 0.7316, 0.0646], ["Se", 0.3291, 0.3991, 0.9996], ["Se", 0.3286, 0.3993, 0.1315], ["Mo", 0.8302, 0.0655, 0.0656], ["Se", 0.4952, 0.7322, 0.9992], ["Se", 0.496, 0.7315, 0.1311], ["Mo", 0.6623, 0.2326, 0.0653], ["Se", 0.331, 0.8993, 0.9998], ["Se", 0.3293, 0.8989, 0.1314], ["Mo", 0.8283, 0.565, 0.0651], ["Se", 0.4953, 0.2341, 0.0001], ["Se", 0.4956, 0.2324, 0.1314], ["Mo", 0.9964, 0.8998, 0.065], ["Se", 0.6614, 0.5645, 0.9992], ["Se", 0.6628, 0.5663, 0.1311], ["Mo", 0.9955, 0.3991, 0.0648], ["Se", 0.6638, 0.0651, 0.0003], ["Se", 0.6629, 0.0662, 0.1309], ["Hf", 0.333, 0.9472, 0.6726], ["O", 0.3721, 0.7849, 0.5414], ["O", 0.112, 0.3743, 0.8159], ["Si", 0.2671, 0.4463, 0.7961], ["Si", 0.7223, 0.4744, 0.801], ["O", 0.1749, 0.3562, 0.4395], ["Hf", 0.409, 0.2732, 0.8118], ["Hf", 0.8103, 0.9964, 0.7398], ["O", 0.0259, 0.7781, 0.362], ["O", 0.9791, 0.2406, 0.3766], ["Si", 0.505, 0.2784, 0.6782], ["O", 0.3569, 0.4028, 0.8312], ["Hf", 0.448, 0.8043, 0.7859], ["O", 0.2185, 0.0126, 0.7046], ["O", 0.5246, 0.1714, 0.4315], ["O", 0.4029, 0.5618, 0.5146], ["Hf", 0.8287, 0.0754, 0.4268], ["O", 0.8789, 0.5441, 0.8219], ["O", 0.293, 0.5887, 0.6113], ["O", 0.3798, 0.512, 0.3614], ["O", 0.1821, 0.4672, 0.3074], ["O", 0.2747, 0.8246, 0.3961], ["O", 0.3596, 0.8567, 0.7338], ["O", 0.2464, 0.201, 0.4048], ["O", 0.4627, 0.2981, 0.5327], ["O", 0.7592, 0.8456, 0.682], ["O", 0.6461, 0.8754, 0.7781], ["O", 0.9376, 0.5413, 0.6049], ["O", 0.9193, 0.5035, 0.4465], ["O", 0.7921, 0.2282, 0.4375], ["O", 0.2235, 0.729, 0.2977], ["O", 0.5705, 0.1006, 0.7947], ["O", 0.463, 0.8592, 0.6401], ["O", 0.2246, 0.7871, 0.6155], ["O", 0.3962, 0.9665, 0.4758], ["Hf", 0.0614, 0.6865, 0.4265], ["Si", 0.0568, 0.035, 0.278], ["O", 0.6001, 0.3728, 0.8392], ["O", 0.2309, 0.3786, 0.7339], ["Si", 0.007, 0.6258, 0.7802], ["O", 0.3519, 0.0482, 0.3626], ["O", 0.9373, 0.6464, 0.7259], ["O", 0.6287, 0.8287, 0.5732], ["O", 0.4431, 0.3001, 0.7349], ["Si", 0.8071, 0.7131, 0.4971], ["O", 0.0081, 0.1655, 0.6978], ["O", 0.4675, 0.7475, 0.4221], ["Si", 0.4706, 0.0431, 0.8455], ["Hf", 0.2582, 0.8937, 0.5343], ["O", 0.1358, 0.561, 0.402], ["O", 0.0615, 0.4599, 0.5171], ["Si", 0.0116, 0.1726, 0.6298], ["O", 0.6436, 0.377, 0.6503], ["O", 0.9395, 0.9161, 0.7642], ["O", 0.1469, 0.1819, 0.3052], ["O", 0.2028, 0.1519, 0.7838], ["O", 0.5109, 0.4412, 0.4305], ["Hf", 0.7302, 0.7405, 0.608], ["Hf", 0.1204, 0.1573, 0.4691], ["O", 0.8505, 0.1796, 0.7733], ["Hf", 0.2961, 0.649, 0.3494], ["O", 0.2155, 0.2803, 0.5344], ["Si", 0.5254, 0.5168, 0.3711], ["Hf", 0.6371, 0.1492, 0.4921], ["Hf", 0.0258, 0.3443, 0.7442], ["O", 0.6985, 0.5957, 0.7794], ["O", 0.7594, 0.3176, 0.5297], ["O", 0.0988, 0.734, 0.5029], ["Hf", 0.199, 0.8746, 0.3223], ["O", 0.3745, 0.2625, 0.6456], ["O", 0.5969, 0.0764, 0.5663], ["Hf", 0.5357, 0.4871, 0.5143], ["O", 0.9575, 0.9951, 0.4267], ["O", 0.6698, 0.6515, 0.3649], ["O", 0.8656, 0.0745, 0.6064], ["O", 0.0843, 0.3286, 0.6132], ["Hf", 0.2953, 0.1764, 0.5716], ["O", 0.5091, 0.1374, 0.6875], ["Si", 0.3396, 0.7437, 0.6051], ["Hf", 0.001, 0.3726, 0.4414], ["O", 0.4866, 0.7798, 0.3221], ["Hf", 0.1219, 0.9622, 0.8144], ["Hf", 0.697, 0.1969, 0.7356], ["O", 0.1691, 0.8864, 0.8923], ["O", 0.6985, 0.0505, 0.6915], ["O", 0.7208, 0.9045, 0.3795], ["O", 0.8688, 0.7981, 0.5508], ["O", 0.9847, 0.0483, 0.2249], ["O", 0.4131, 0.8829, 0.8499], ["O", 0.8736, 0.3382, 0.6938], ["O", 0.0219, 0.9842, 0.8715], ["Hf", 0.1774, 0.318, 0.3583], ["Hf", 0.8976, 0.4991, 0.5298], ["O", 0.1942, 0.0388, 0.5112], ["Hf", 0.661, 0.9933, 0.6134], ["O", 0.5486, 0.1178, 0.8994], ["O", 0.1253, 0.1247, 0.6253], ["O", 0.3502, 0.6092, 0.7919], ["Hf", 0.5255, 0.771, 0.5001], ["Hf", 0.2164, 0.1882, 0.7041], ["O", 0.7877, 0.6444, 0.6592], ["O", 0.7051, 0.943, 0.247], ["O", 0.9625, 0.1829, 0.4848], ["Hf", 0.2063, 0.4481, 0.5545], ["O", 0.3332, 0.0304, 0.5948], ["O", 0.5848, 0.5705, 0.5858], ["Si", 0.5609, 0.8537, 0.3755], ["O", 0.3471, 0.0764, 0.8338], ["O", 0.7161, 0.3829, 0.75], ["O", 0.934, 0.9304, 0.3159], ["O", 0.1, 0.7789, 0.7987], ["O", 0.7501, 0.5536, 0.5118], ["Hf", 0.8191, 0.7339, 0.7297], ["O", 0.0658, 0.5349, 0.7584], ["O", 0.6643, 0.9797, 0.4784], ["O", 0.1536, 0.9698, 0.2689], ["O", 0.9018, 0.7436, 0.4459], ["Hf", 0.8375, 0.4897, 0.6693], ["Si", 0.4116, 0.9867, 0.4103], ["O", 0.5083, 0.3873, 0.3356], ["Hf", 0.8563, 0.8215, 0.3779], ["Hf", 0.4334, 0.2492, 0.3906], ["O", 0.5431, 0.9854, 0.3848], ["O", 0.6663, 0.7105, 0.4821], ["H", 0.107, 0.4566, 0.2866], ["H", 0.6327, 0.871, 0.2672], ["H", 0.8878, 0.0089, 0.2305], ["H", 0.6611, 0.9776, 0.2247], ["H", 0.0917, 0.8388, 0.9155], ["H", 0.2076, 0.8288, 0.8869], ["H", 0.978, 0.0368, 0.8732], ["H", 0.6053, 0.2144, 0.8973]]}, "definitions": "The barrier for holes is the channel's valence edge less the insulator's, and that for electrons is the insulator's conduction edge less the channel's. By our own rule, the glass's valence edge passes over one filled level for every 20 anions, which in oxides usually puts it 0.2 to 0.7 eV under the highest, and with nitrogen can put it further. Its conduction edge passes over up to as many empty levels that are spread over fewer than ten atoms.", "run_times": ["r²SCAN and HSE06 on the channel in our DFT code, 2 runs (3 to 12 atoms): 10 to 58 s each on 16 vCPUs (AMD EPYC).", "melt, quench and vibrations of the glass with PET-MAD, 6 runs (102 atoms): 1,969 to 2,621 s each on 4 vCPUs (AMD EPYC).", "r²SCAN relaxation of the glass in our DFT code, 6 runs (102 atoms): 174 to 953 s each on 16 vCPUs (AMD EPYC, Intel Xeon).", "levels of the glass in our DFT code, once with HSE06 and twice with dielectric-dependent PBE0, 6 runs (102 atoms): 341 to 704 s each on 16 vCPUs (AMD EPYC, Intel Xeon).", "melt and quench of the film with PET-MAD, 16 runs (132 atoms): 1,466 to 2,608 s each on 4 vCPUs (AMD EPYC).", "relaxation of the sheet on the film with PET-MAD and D3, 16 runs (168 atoms): 446 to 769 s each on 4 vCPUs (AMD EPYC).", "r²SCAN+rVV10 relaxation of the stack in our DFT code, 16 runs (168 atoms): 84 to 420 s each on 16 vCPUs (AMD EPYC, Intel Xeon)."]}